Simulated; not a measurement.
{"property": "core-level binding energies and their shifts (XPS)", "surface": "bare Rh(111)", "species": "tBuNH2 (tert-butylamine), adsorbed whole. Its N is bonded to 1 Rh of the surface.", "structure_from": "r²SCAN+rVV10 in our DFT code relaxed it, after a search with a learned potential. It's the lowest structure found in which the adsorbate stays whole, and its reactions, which may lead lower, weren't searched for. In that functional it lies at -1.66 eV from the clean slab and the free adsorbate.", "series": ["Core levels after adsorption of ammonia and the primary amines, RNH2, on bare Rh(111), changing the group R", "Core levels after adsorption of tBuNH2 on the close-packed faces of bare metals, changing the metal"], "slab": "The slab was cut from the bulk crystal, with 4 atomic layers. The lowest 2 are held at the bulk's places. Here its cell has 64 Rh, 4 C, N and 11 H in all, on 0.99 nm², which makes 1.01 of the added species per nm².", "definition": "A binding energy is the energy that takes one electron out of that atom's core shell, with the other electrons relaxed and the nuclei held, as in the main line of an X-ray photoelectron spectrum (XPS). It counts from the Fermi level. For a shift from a gas, the clean face's work function is added. A shift is this line less the other, so that a positive one is a higher binding energy. Its initial-state part is the change in the depth of the shell's Kohn–Sham level without a hole, and its final-state part is the rest, which is negative where the hole is better screened. Satellites, multiplets and vibrations are left out.", "method": "Plane-wave PAW DFT in VASP 6.6.1, in r²SCAN, RPBE and PBEsol, all on that one structure, with a cutoff of 450 eV, real-space projectors, Gaussian smearing of 0.15 eV, a Γ-centred 3×3 mesh, and the Coulomb kernel cut off across the vacuum. The PAW files are Rh, C, N_GW and H. Each energy is the difference of two self-consistent total energies, with and without the hole (ΔSCF). The hole is spherical and has no spin, and the rest of the core is frozen. The runs have no spin. The electron goes to the Fermi level. Our own classical correction, for a charge and its mirror image with the calculated dipole, takes out the repulsion of the hole's periodic images. Charges are Bader's, from critic2, and count the hole's own. They're only a rough guide to a shift, since a hole makes its atom's basin swell, and the border between two atoms of one element moves easily. So a species' gain of Bader electrons overstates what the hole draws from the slab, most of all where its atom is bonded to the surface. A bond here is a distance within about 0.4 Å of the sum of two covalent radii.", "scale": "The calculation gives only differences, so each functional is made to match one measured line of each element, which no shift depends on: N 1s at 405.52 eV in NH3 gas (as given by Jana and Herbert, 2023); C 1s at 290.84 eV in CH4 gas (as given by Wang and Chong, 2025); Rh 3d5/2 at 307.2 eV from the Fermi level in rhodium (as given by the X-Ray Data Booklet).", "known_errors": "Our lab check was on faces of metals, clean and with atoms or small molecules. r²SCAN missed 19 measured shifts of the substrate's own top atoms by 0.07 eV on average, or 20% of their mean size (RPBE by 0.06 eV and PBEsol by 0.06 eV), and by 0.1 at most, and had the right sign in 15 of the 15 of 0.2 eV or more. It missed 34 binding energies by 0.20 eV on average, or 0.05% (RPBE by 0.26 eV and PBEsol by 0.27 eV), and by 0.7 at most. In a change of those from one species or surface to another it missed by 0.29 eV, or 23% of the changes' mean size. That met our own marks. It had no case like this one, with such a species on this sort of substrate, so these values' errors may be larger. On the molecules by which we chose the PAW files, r²SCAN's shifts differed on average from those of all-electron PySCF, whose whole core relaxes, by 0.04 eV for N (1%; 8 molecules; 0.02 eV in the final-state part alone) and 0.05 eV for C (1%; 10 molecules; 0.03 eV in the final-state part alone). No all-electron calculation has tested the frozen core of Rh. In tests on Al, Cu or Ru, a line moved by 0.02 eV on average and 0.07 at most with the holes twice as far apart, at the same coverage (6 holes, in PBEsol); by 0.01 eV on average and 0.02 at most with a finer k-mesh (6 holes, in PBEsol); by 0.04 eV on average and 0.14 at most with a cutoff of 600 eV and exact projectors (6 holes, in r²SCAN). At the top of a tall species the holes' distance moved one by 0.11 eV. No thicker slab of a metal was tested. No shift of a surface species from a free molecule was checked against measurements, and such a one also has the error of the face's vacuum level. The lines are for this coverage, and include the field of the species in the other cells. In three PBEsol tests outside metals, a quarter of the coverage moved a line by 0.14 to 0.37 eV, or 14 to 27% of the species' change to the vacuum level. A line also depends on its structure: bonds 0.02 Å shorter moved one molecule's Hf 4f by 0.22 eV.", "substrate": {"about": "Its own lines are of a hole in a supercell of 64 atoms of the bulk crystal, at the slab's calculated lattice. The scales' crystals have lattices of their own, so even a pure metal's line can differ a little from the one that sets its scale.", "binding_energy_eV": {"Rh 3d5/2": {"r²SCAN": 307.22, "RPBE": 307.22, "PBEsol": 307.22}}, "clean_face's_work_function_eV": {"r²SCAN": 5.14, "RPBE": 4.97, "PBEsol": 5.29}, "work_function_with_the_species_in_r²SCAN_eV": 3.81}, "lines": [{"line": "N 1s", "atom": "N1", "which_is": "N in tBuNH2, bonded to 2 H and C, and to Rh of the surface", "atoms_like_it_with_itself": 1, "bond_lengths_ang": {"H": [1.02, 1.02], "C": [1.5], "surface Rh": [2.14]}, "height_over_the_clean_face's_outermost_heavy_atom_ang": 2.3, "binding_energy_eV": {"r²SCAN": 399.55, "RPBE": 399.56, "PBEsol": 399.52}, "shifts": [{"from": "free tBuNH2's N bonded to 2 H and C", "eV": {"r²SCAN": 0.16, "RPBE": 0.04, "PBEsol": 0.23}, "initial-state_part_in_r²SCAN_eV": 3.21, "final-state_part_in_r²SCAN_eV": -3.05}], "in_r²SCAN": {"bader_charge_without_and_with_the_hole_e": [-1.11, -1.24], "species'_gain_of_bader_electrons_with_the_hole": 0.49, "correction_for_the_hole's_images_already_included_eV": -0.04}}, {"line": "C 1s", "atom": "C2", "which_is": "C in tBuNH2, bonded to N and 3 C", "atoms_like_it_with_itself": 1, "bond_lengths_ang": {"N": [1.5], "C": [1.52, 1.52, 1.53]}, "height_over_the_clean_face's_outermost_heavy_atom_ang": 3.3, "doubt": "With a hole in every cell the work function is under 2 eV, so the species probably draws too many electrons. In one such test, putting the holes twice as far apart cut those by 30%, and the line by 0.11 eV.", "binding_energy_eV": {"r²SCAN": 286.31, "RPBE": 286.29, "PBEsol": 286.27}, "shifts": [{"from": "free tBuNH2's C bonded to N and 3 C", "eV": {"r²SCAN": -0.03, "RPBE": -0.17, "PBEsol": -0.05}, "initial-state_part_in_r²SCAN_eV": 1.97, "final-state_part_in_r²SCAN_eV": -2.0}], "in_r²SCAN": {"bader_charge_without_and_with_the_hole_e": [0.35, -0.73], "species'_gain_of_bader_electrons_with_the_hole": 0.4, "correction_for_the_hole's_images_already_included_eV": -0.13}}, {"line": "C 1s", "atom": "C3", "which_is": "C in tBuNH2, bonded to 3 H and C", "atoms_like_it_with_itself": 3, "bond_lengths_ang": {"H": [1.09, 1.09, 1.1], "C": [1.52]}, "height_over_the_clean_face's_outermost_heavy_atom_ang": 3.2, "binding_energy_eV": {"r²SCAN": 284.56, "RPBE": 284.57, "PBEsol": 284.43}, "shifts": [{"from": "free tBuNH2's C bonded to 3 H and C", "eV": {"r²SCAN": -0.65, "RPBE": -0.79, "PBEsol": -0.67}, "initial-state_part_in_r²SCAN_eV": 1.61, "final-state_part_in_r²SCAN_eV": -2.26}], "in_r²SCAN": {"bader_charge_without_and_with_the_hole_e": [-0.04, -1.12], "species'_gain_of_bader_electrons_with_the_hole": 0.36, "range_of_the_like_atoms'_initial-state_shifts_from_this_one_eV": [-0.01, 0.2], "correction_for_the_hole's_images_already_included_eV": -0.1}}, {"line": "Rh 3d5/2", "atom": "Rh4", "which_is": "surface Rh bonded to 9 Rh, and to N of the species", "atoms_like_it_with_itself": 1, "bond_lengths_ang": {"Rh": "2.69 to 2.75", "species N": [2.14]}, "height_over_the_clean_face's_outermost_heavy_atom_ang": 0.1, "binding_energy_eV": {"r²SCAN": 307.14, "RPBE": 307.1, "PBEsol": 307.1}, "shifts": [{"from": "the substrate's own line", "eV": {"r²SCAN": -0.08, "RPBE": -0.12, "PBEsol": -0.12}, "initial-state_part_in_r²SCAN_eV": -0.24, "final-state_part_in_r²SCAN_eV": 0.16}], "in_r²SCAN": {"bader_charge_without_and_with_the_hole_e": [0.1, -0.02], "correction_for_the_hole's_images_already_included_eV": 0.0}}], "agreement_of_the_functionals": {"shifts_whose_sign_they_agree_on": 1, "shifts_whose_sign_they_disagree_on": 0, "other_shifts_within_0.1_eV_of_zero_in_one_or_more": 3, "their_mean_span": "0.13 eV, or 55% of the shifts' mean size"}, "clean_face's_top_atoms'_binding_energies_in_r²SCAN_eV": ["Rh bonded to 9 Rh, 0.0 Å deep: 306.79", "Rh bonded to 12 Rh, 2.2 Å deep: 307.41"], "structure": {"about": "In Å, with z along the outward normal. The atoms with lines are numbered, and the rest of the species and the slab's nearest atoms follow.", "cell_ang": [[10.714, 0.0, 0.0], [-5.357, 9.279, 0.0], [0.0, 0.0, 23.0]], "atoms": ["N1 0.00 0.00 0.00", "C2 0.90 -0.52 1.08", "C3 1.05 -2.03 0.93", "Rh4 0.23 -0.12 -2.13", "C 2.25 0.17 0.97", "C 0.24 -0.19 2.42", "H 2.77 -0.11 0.04", "H 2.15 1.26 0.98", "H 2.89 -0.12 1.80", "H 1.62 -2.44 1.77", "H 0.08 -2.53 0.88", "H 1.61 -2.28 0.01", "H 0.10 0.89 2.53", "H 0.86 -0.54 3.24", "H -0.74 -0.67 2.50", "H -0.92 -0.41 0.13", "H -0.12 1.00 0.14", "Rh 1.56 -2.45 -2.27", "Rh 2.92 -0.11 -2.27", "Rh 1.56 2.23 -2.28", "Rh -1.14 -2.44 -2.28", "Rh -1.13 2.23 -2.27", "Rh -2.48 -0.11 -2.28", "Rh 0.22 -1.65 -4.40", "Rh 1.55 0.66 -4.40", "Rh -1.11 0.66 -4.40", "Rh 4.24 -2.43 -2.27", "Rh 4.24 2.21 -2.27"]}, "run_times": ["the ground state of a slab in VASP, in PBEsol and then RPBE and then r²SCAN (80 atoms): 2,400 s on 16 vCPUs (Intel Xeon).", "a core hole of a slab in VASP, in PBEsol and then RPBE and then r²SCAN, 4 runs (80 atoms): 2,062 to 2,962 s each on 16 vCPUs (AMD EPYC)."]}